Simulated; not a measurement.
{"formula": "Ba2Au4InGa3", "space_group": "P-4m2", "property": "Bader charges", "method": {"name": "r²SCAN, with Bader's analysis of the density", "program": "our DFT code", "known_error": "In our tests on over 100 crystals, our DFT code's and VASP's mean charges of an element differed by 0.01 e in the median, and by about 0.3 e at most, in perchlorates, where our DFT code's match a calculation with all the electrons."}, "notes": ["Sites are numbered by element in the order of the structure's list, and are given only where an element's atoms differ by 0.05 e or more.", "A Bader charge is not an oxidation state: in a salt it's usually smaller, and in an alloy it also counts how the atoms share the space.", "Our own script averages the atoms' charges, and gives any maximum of the density on a bond between two like atoms of a non-metal or metalloid to those atoms.", "Electrons between the atoms, as in an electride, count as an atom's unless the density has a maximum there.", "The values leave out spin–orbit coupling."], "structure": {"cell": {"a": 4.742, "c": 10.523}, "sites": [["Ba", "2g", 0, 0.5, 0.244], ["Au", "1a", 0, 0, 0], ["Au", "1b", 0.5, 0.5, 0], ["Au", "2g", 0, 0.5, 0.6378], ["In", "1c", 0.5, 0.5, 0.5], ["Ga", "1d", 0, 0, 0.5], ["Ga", "2g", 0, 0.5, 0.8863]], "relaxed_in": "r²SCAN", "starting_structure": "a calculated one from the Alexandria database"}, "values": {"mean_charges_e": {"Ba": 1.32, "Au": -1.0, "In": 0.38, "Ga": 0.32}, "charges_of_unlike_sites_e": {"Au1": -0.84, "Au2": -0.84, "Au3": -1.15, "Ga1": 0.19, "Ga2": 0.38}, "mean_basin_volumes_Å3": {"Ba": 25.8, "Au": 27.5, "In": 21.6, "Ga": 17.8}}, "ground_state": {"method": "r²SCAN", "program": "our DFT code", "energy_above_hull_meV_per_atom": 6, "magnetic_order": "none"}, "run_times": {"this_property": ["Our DFT code, r²SCAN single point with Bader charges (10 atoms, 384 k-points): 54 s on 4 vCPUs (AMD EPYC)."]}}